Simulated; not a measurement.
{"formula": "Cu3TiBr2F6", "space_group": "C2/m", "property": "magnetic ground state among collinear orders", "method": {"name": "r²SCAN+U (U = 1.4 eV on Ti)", "program": "dft", "known_error": "On oxides and halides with a U in our tests, it told rightly whether a magnet has a net moment or is an antiferromagnet in 158 of 184, missed measured ordered moments by 0.3 μB on average, and gave an order to 10 of 11 that really have none. Its competing phases and elements may have used any of our builds. Put on one zero, their energies agreed within 0.13 meV per atom in nine of ten, but about one magnetic run in fifty ended in another state."}, "notes": ["The moments are spins alone, and a site's is that within a sphere whose radius is about 0.4 of its atom's shortest bond.", "A label such as Cu1 counts that element's sites, in the structure's order.", "r²SCAN binds monovalent Cu in halides too weakly against divalent Cu and the metal, by 0.3 to 0.5 eV for each Cu atom in our tests against measurement. So it makes the real CuCl, CuBr and CuI unstable, and halides with less Cu too stable."], "caution": "Some of these results are doubtful; see the notes after them.", "structure": {"cell": {"a": 15.84, "b": 5.407, "c": 5.224, "beta": 100.9}, "sites": [["Cu", "2a", 0, 0, 0], ["Cu", "4f", 0.25, 0.25, 0.5], ["Ti", "2d", 0, 0.5, 0.5], ["Br", "4i", 0.1867, 0, 0.1661], ["F", "4i", 0.3858, 0, 0.5301], ["F", "8j", 0.0237, 0.2519, 0.7595]], "relaxed_in": "r²SCAN+U (U = 1.4 eV on Ti)", "starting_structure": "a calculated one from the Alexandria database"}, "values": {"magnetic_order": "ferromagnetic", "kind_of_order_is_decided_in_this_method": false, "net_moment_μB_per_formula_unit": 1.0, "magnetisation_T": 0.053, "site_moments_μB": {"Cu1": 0.62, "Cu2": 0.12, "F2": 0.03}, "spin_polarisation_at_fermi_level_percent": -100, "whole_band_gap_of_the_insulating_spin_eV": 1.79, "list_of_orders": [{"order": "parallel spins", "energy_meV_per_magnetic_atom": 0}, {"order": "spins opposed in none of the Cu1–Cu1 pairs at 5.22 Å, none at 5.41 Å and half at 8.37 Å", "energy_meV_per_magnetic_atom": 0.3}, {"order": "parallel spins with another filling of the orbitals", "energy_meV_per_magnetic_atom": 8.4}, {"order": "spins opposed in none of the Cu1–Cu1 pairs at 5.22 Å, none at 5.41 Å and all at 8.37 Å", "energy_meV_per_magnetic_atom": 8.5}, {"order": "spins opposed in all of the Cu1–Cu1 pairs at 5.22 Å, all at 5.41 Å and half at 8.37 Å", "energy_meV_per_magnetic_atom": 17.1}]}, "ground_state": {"method": "r²SCAN+U", "program": "dft", "energy_above_hull_meV_per_atom": 53}, "notes_on_the_results": {"notes": ["By their coarse meshes of k-points, the list's energies can be several meV off.", "The polarisation is averaged over about 0.1 eV, and is negative since it favours the minority spin.", "The magnetic order is undecided, since the lowest states are too close to rank with confidence. One of them has a net moment of 0.3 μB per formula unit, and the values are for another.", "This is the lowest state found from 12 collinear starts. The list's distances and energies, per magnetic atom, are from rougher runs with fewer k-points, on the structure relaxed from parallel spins. An order that turns over less often, as with two layers up and two down, or unevenly, as with one spin in four, lies closer to parallel spins, at 0 meV per magnetic atom in the rougher runs, but isn't counted as the best other state. The list leaves out further states, from +29 up. The atoms that count as magnetic here are 1/3 of the Cu.", "The ground state's Fermi level lies about 0.3 eV below a gap of about 1.3 eV, with 1 hole between them for every 12 atoms. It is a half-metal, with its gap in the majority spin.", "The crystal comes out as a metal with its U, which suits insulators: a U favours moments, and an order of charges or orbitals that would open a gap can be missed."]}}